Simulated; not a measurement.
{"formula": "YCu2Zn10", "space_group": "Fmmm", "property": "Bader charges", "method": {"name": "r²SCAN, with Bader's analysis of the density", "program": "our DFT code", "known_error": "In our tests on over 100 crystals, our DFT code's and VASP's mean charges of an element differed by 0.01 e in the median, and by about 0.3 e at most, in perchlorates, where our DFT code's match a calculation with all the electrons."}, "notes": ["Sites are numbered by element in the order of the structure's list, and are given only where an element's atoms differ by 0.05 e or more.", "A Bader charge is not an oxidation state: in a salt it's usually smaller, and in an alloy it also counts how the atoms share the space.", "Our own script averages the atoms' charges, and gives any maximum of the density on a bond between two like atoms of a non-metal or metalloid to those atoms.", "Electrons between the atoms, as in an electride, count as an atom's unless the density has a maximum there."], "structure": {"cell": {"a": 4.962, "b": 12.379, "c": 12.407}, "sites": [["Y", "4a", 0, 0, 0], ["Cu", "8e", 0.25, 0.25, 0], ["Zn", "8d", 0.25, 0, 0.25], ["Zn", "16m", 0, 0.112, 0.3926], ["Zn", "16m", 0, 0.1792, 0.1718]], "relaxed_in": "r²SCAN", "starting_structure": "a calculated one from the Alexandria database"}, "values": {"mean_charges_e": {"Y": 1.63, "Cu": -0.3, "Zn": -0.1}, "charges_of_unlike_sites_e": {"Zn1": -0.17, "Zn2": -0.14, "Zn3": -0.03}, "mean_basin_volumes_Å3": {"Y": 15.7, "Cu": 13.4, "Zn": 14.8}}, "ground_state": {"method": "r²SCAN", "program": "our DFT code", "energy_above_hull_meV_per_atom": 29, "magnetic_order": "none"}, "run_times": {"this_property": ["Our DFT code, r²SCAN single point with Bader charges (13 atoms, 500 k-points): 15 s on 16 vCPUs (AMD EPYC)."]}}